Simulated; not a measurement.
{"formula": "MgTiB4", "space_group": "P6/mmm", "property": "Bader charges", "method": {"name": "r²SCAN, with Bader's analysis of the density", "program": "our DFT code", "known_error": "In our tests on over 100 crystals, our DFT code's and VASP's mean charges of an element differed by 0.01 e in the median, and by about 0.3 e at most, in perchlorates, where our DFT code's match a calculation with all the electrons."}, "notes": ["A Bader charge is not an oxidation state: in a salt it's usually smaller, and in an alloy it also counts how the atoms share the space.", "Our own script averages the atoms' charges, and gives any maximum of the density on a bond between two like atoms of a non-metal or metalloid to those atoms.", "Electrons between the atoms, as in an electride, count as an atom's unless the density has a maximum there."], "structure": {"cell": {"a": 3.038, "c": 6.807}, "sites": [["Mg", "1a", 0, 0, 0], ["Ti", "1b", 0, 0, 0.5], ["B", "4h", "1/3", "2/3", 0.2656]], "relaxed_in": "r²SCAN", "starting_structure": "a calculated one from the Open Quantum Materials Database"}, "values": {"mean_charges_e": {"Mg": 1.68, "Ti": 1.58, "B": -0.81}, "mean_basin_volumes_Å3": {"Mg": 5.0, "Ti": 8.3, "B": 10.3}}, "ground_state": {"method": "r²SCAN", "program": "our DFT code", "energy_above_hull_meV_per_atom": 24, "magnetic_order": "none"}, "run_times": {"this_property": ["Our DFT code, r²SCAN single point with Bader charges (6 atoms, 2,048 k-points): 8 s on 4 vCPUs (AMD EPYC)."]}}